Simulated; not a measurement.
{"formula": "Lu2CAt2", "space_group": "P-3m1", "property": "relaxed structure and formation energy", "method": {"name": "r²SCAN+rVV10", "program": "our DFT code", "known_error": "On layered crystals in our tests, it missed measured formation enthalpies by 0.08 eV per atom and volumes by 1.9% on average."}, "notes": ["A learned potential took the relaxation's first steps, and DFT finished it. No distortion of lower symmetry was looked for, except any that an order of spins or orbitals brings, so the crystal may be unstable against one.", "The values with spin–orbit coupling rest on a further run, with no atom moved. All the others leave it out. In our tests on six compounds, our DFT code and VASP differed by 0.01 eV per atom on average in the coupling's effect on the formation energy. The states at the Fermi level that it has with the coupling are averaged over about 0.1 eV.", "The hull is built from a list of measured and predicted phases of these elements, in the same method. Most of those were relaxed by a learned potential and then loosely by DFT, which in a few left the potential's cell as it was.", "Nearly all the compounds of At from which the hull is built are copies of like elements' compounds, so a missing competing phase is likelier than usual.", "Spin–orbit coupling, left out unless a result names it, is strong in At. In our r²SCAN tests it raised four astatides' formation energies by 0.2 eV per At atom, lowered KAtF₄'s by as much, and narrowed the astatides' gaps by up to 0.9 eV.", "Astatine has no stable isotope, so this crystal is radioactive.", "With spin–orbit coupling a gap in r²SCAN+rVV10 is usually too narrow, so it needn't be nearer the real one than the gap without."], "caution": "Some of these results are doubtful; see the notes after them.", "structure": {"cell": {"a": 3.813, "c": 10.541}, "sites": [["Lu", "2d", "1/3", "2/3", 0.1176], ["C", "1a", 0, 0, 0], ["At", "2d", "1/3", "2/3", 0.6722]], "relaxed_in": "r²SCAN+rVV10", "before_relaxation": {"source": "a guess, made by putting other elements into another crystal's structure, with its cell estimated from like compounds, by learned potentials and a fit to DFT's volumes", "space_group": "P-3m1", "cell": {"a": 3.833, "c": 10.854}, "sites": [["Lu", "2d", "1/3", "2/3", 0.1149], ["C", "1a", 0, 0, 0], ["At", "2d", "1/3", "2/3", 0.6722]]}}, "values": {"formation_energy_eV_per_atom": -0.956, "energy_above_hull_meV_per_atom": 0, "band_gap_eV": 0.24, "gap_is_direct": false, "least_direct_gap_eV": 1.28, "density_g_per_cm3": 9.78, "volume_Å3_per_atom": 26.55, "magnetic_order": "none", "formation_energy_with_spin_orbit_eV_per_atom": -0.875, "band_gap_with_spin_orbit_eV": 0.0, "states_at_fermi_level_with_spin_orbit_per_eV_per_atom": 0.15, "dimensions_of_bonding": 2, "is_polar": false, "nearest_neighbours_Å": {"Lu–C": 2.53, "Lu–At": 3.12}, "neighbours": {"Lu": "3 C at 2.53 Å, 3 At at 3.12 Å and 3 Lu at 3.32 Å [LuC₃At₃ octahedron, angles 75 to 98°]", "C": "6 Lu at 2.53 Å", "At": "3 Lu at 3.12 Å"}, "lowest_mixture_of_other_formulas": [{"formula": "Lu6C2At7", "space_group": "C2/m", "share_of_atoms": 0.738, "formation_energy_eV_per_atom": -0.993, "structure_is_by_analogy": true}, {"formula": "Lu15C19", "space_group": "P4/mnc", "share_of_atoms": 0.162, "formation_energy_eV_per_atom": -0.544, "structure_is_from": "the Materials Project"}, {"formula": "Lu3CAt5", "space_group": "P-1", "share_of_atoms": 0.1, "formation_energy_eV_per_atom": -1.07, "structure_is_by_analogy": true}], "energy_above_that_mixture_meV_per_atom": -28}, "notes_on_the_results": {"notes": ["With a gap as narrow as this crystal's, r²SCAN+rVV10 can put the wrong valley lowest, as it does in Ge.", "Through its 3 C, Lu shares edges with 3 Lu, and corners with 9 Lu (Lu–C–Lu 98 to 180°). That count leaves out At.", "The strongest bonds, judged by their lengths, form layers, and the shortest contact between those is At–At at 4.25 Å.", "The formation energy is relative to hcp Lu (ferromagnetic in r²SCAN+rVV10, unlike the real metal; the moments lower that metal by about 25 meV per Lu atom), graphite and solid At₂ (a calculated form, as the solid has never been made).", "Another structure of this formula, one built by analogy with a form of Lu₂CCl₂, in space group R-3m, lies 1 meV per atom above the crystal, which counts as a tie, and has nearly the same volume.", "The relaxed crystal is itself among the listed phases, one built by analogy with a form of Y₂CI₂.", "No moments survive from a start with parallel spins.", "The band gap is indirect, from Γ to M. The least direct gap lies at L.", "With spin–orbit coupling it has no gap, as the valence and conduction bands overlap by at least 0.60 eV.", "In r²SCAN+rVV10, a gap as narrow as this crystal's is often half the real one, or less."]}, "run_times": {"relaxation_and_ground_state": ["The learned potential PET-MAD, first guess at the structure, which DFT may not use (5 atoms): 11 s on 4 vCPUs (Intel Xeon).", "Our DFT code, r²SCAN+rVV10 single point, 5 runs (5 atoms): from 13 s (144 k-points, light settings) to 29 s (72 k-points, spin-polarised) on 4 vCPUs (Intel Xeon), summing to 1.9 min.", "Our DFT code, r²SCAN+rVV10 relaxation, 2 runs (5 atoms, 400 k-points): 33 s (4 steps) and 87 s (20 steps) on 16 vCPUs (Intel Xeon).", "Our DFT code, r²SCAN+rVV10 single point with band energies, 2 runs (5 atoms, 192 k-points): 17 s (bands at 27 k-points) and 29 s (bands at 116 k-points) on 4 vCPUs (Intel Xeon).", "Our DFT code, r²SCAN+rVV10+SOC single point with band energies (5 atoms, 144 k-points, bands at 10 k-points): 1.7 min on 4 vCPUs (Intel Xeon).", "Our DFT code, r²SCAN+rVV10+SOC single point with density of states (5 atoms, 144 k-points, 1,152-point k-mesh for the density of states): 87 s on 16 vCPUs (Intel Xeon).", "Together these used 73 vCPU-minutes."]}}